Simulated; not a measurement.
{"formula": "GaO(OH)", "space_group": "Pmn2_1", "property": "orbital make-up of the electronic states", "method": {"name": "r²SCAN, with Löwdin's projections of the states", "program": "our DFT code", "known_error": "In our tests on 61 crystals, our DFT code and VASP agreed within 0.05 eV on a centre and 1 point on a share nine times in ten, but another choice of orbitals often changes a share by 10 to 60% of itself, and typically moves a centre by 0.1 eV, or by 0.3 for an early metal's d and 0.7 for a metal's p."}, "notes": ["Our DFT code projects the states on free atoms' orbitals, made orthogonal by Löwdin's method, and our own script averages over energy, so counts and shares are approximate.", "A shell's centre is the mean energy of the middle 80% of its filled states, over all its element's atoms, and its marks are the means around their 10% and 90% points. Its count includes its share of the bonds, so a formally empty shell has one too.", "What a shell has below the lowest energy that is counted, as in the 2s bands of N, O and F, is left out, so its count can be short.", "Energies are from the valence-band top, and states are counted down to −12 eV, or −17 for Ga 4s. A shell may have gaps between its marks, so its centre is a mean and needn't be a level. Weight in a distant band can pull a mark far out, and the centre too.", "The shares of the highest filled and the lowest empty state are means over any states that are degenerate with them. Those within 0.3 eV can differ, since a flatter band nearby can outweigh that state.", "The rest of the states lies in shells that aren't named, such as most elements' outer s, or in no orbital, as between the atoms.", "The remaining notes are on the crystal's structure and ground state.", "A real form can lie above another if it is made at high pressure or temperature. DFT can also misrank two forms, as r²SCAN puts rutile above anatase, and hcp Co above bcc.", "The gap in r²SCAN is typically 20 to 30% too narrow, by our tests."], "values": {"filled_shells": {"Ga 4s": {"electrons_per_atom": 0.5, "centre_eV": -5.57, "lower_mark_eV": -6.8, "upper_mark_eV": -3.3}, "Ga 4p": {"electrons_per_atom": 0.8, "centre_eV": -3.43, "lower_mark_eV": -6.2, "upper_mark_eV": -1.5}, "O 2p": {"electrons_per_atom": 4.9, "centre_eV": -2.56, "lower_mark_eV": -6.0, "upper_mark_eV": -0.4}, "H 1s": {"electrons_per_atom": 0.3, "centre_eV": -5.67, "lower_mark_eV": -6.7, "upper_mark_eV": -3.3}}, "shares_within_0.3_eV_of_the_valence_band_top_percent": {"O 2p": 97, "the rest": 2}, "shares_within_0.3_eV_of_the_conduction_band_bottom_percent": {"Ga 4s": 52, "H 1s": 6, "O 2p": 6, "Ga 4p": 2, "the rest": 33}, "shares_of_the_highest_filled_state_percent": {"O 2p": 98, "the rest": 1}, "shares_of_the_lowest_empty_state_percent": {"Ga 4s": 55, "H 1s": 7, "O 2p": 2, "the rest": 35}}, "structure": {"cell": {"a": 2.958, "b": 4.346, "c": 4.905}, "sites": [["Ga", "2a", 0, 0.2216, 0], ["O", "2a", 0, 0.0068, 0.3473], ["O", "2a", 0, 0.4983, 0.642], ["H", "2a", 0, 0.3117, 0.5184]], "relaxed_in": "r²SCAN", "starting_structure": "a calculated one from the Materials Project"}, "ground_state": {"method": "r²SCAN", "program": "our DFT code", "energy_above_hull_meV_per_atom": 14, "magnetic_order": "none"}, "notes_on_the_results": {"notes": ["The remaining notes are on the crystal's structure and ground state.", "The crystal lies 14 meV per atom above another structure of this formula, a measured one (COD 2106422) in space group Pnma."]}, "run_times": {"this_property": ["Our DFT code, r²SCAN single point with density of states (8 atoms, 270 k-points, 2,964-point k-mesh for the density of states): 10 s on 16 vCPUs (AMD EPYC)."]}}